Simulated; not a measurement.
{"formula": "La4N2Se3", "space_group": "C2/c", "property": "point defect", "of": {"defect": "interstitial Se"}, "method": {"name": "HSE06 supercell at one k-point, with the atoms held where r²SCAN+rVV10 left them after a search in PBEsol, and corrected for its size", "program": "VASP 6.6.1, with our DFT code for the band gap and the permittivities, and pydefect 0.10.1 for the correction"}, "notes": ["Charges from +2 to −2 were calculated, in a supercell of 54 atoms whose images lie 10.3 Å apart. There, at one mean-value k-point, away from Γ, VASP relaxed 22 defect structures with PBEsol, and then, with r²SCAN+rVV10, the best at each charge that the defect held. A relaxation stops, often at its first step in the second functional, once it is predicted to gain under 4 meV more in the first or 8 meV in the second, and that gain is counted. One that runs out of steps may have up to 50 meV left. The size correction (after Kumagai and Oba) uses a static permittivity of 15 to 23 by axis.", "VASP then ran HSE06 on six of the defect's structures and on the perfect cell, with the atoms held. Those are the states that were stable in r²SCAN or might become so, and the hybrid hasn't tested any other charge. The valence-band top is the perfect cell's highest level, moved by r²SCAN's step from its k-point to the true top, and the gap of 2.4 eV is HSE06's by our DFT code.", "Only its likeliest places were calculated, so a lower one may have been missed. Only the nearest neighbours are listed, so longer bonds may be left out.", "The remaining notes are on the crystal's structure and ground state.", "The gap in r²SCAN+rVV10 is typically 20 to 30% too narrow, by our tests."], "caution": "Some of these results are doubtful; see the notes after them.", "structure": {"cell": {"a": 13.347, "b": 10.342, "c": 6.57, "beta": 89.96}, "sites": [["La", "8f", 0.1255, 0.1816, 0.0295], ["La", "8f", 0.1647, 0.422, 0.5741], ["N", "8f", 0.2058, 0.3745, 0.9164], ["Se", "4e", 0, 0.4031, 0.25], ["Se", "8f", 0.1162, 0.1308, 0.5356]], "relaxed_in": "r²SCAN+rVV10", "starting_structure": "a calculated one from the Materials Project"}, "values": {"host_band_gap_eV": 2.39, "stable_charges": [2, 0, -2], "transition_levels": [{"charges": "+2/0", "above_valence_band_eV": 0.86, "below_conduction_band_eV": 1.53}, {"charges": "0/-2", "above_valence_band_eV": 1.74, "below_conduction_band_eV": 0.65}]}, "ground_state": {"method": "r²SCAN+rVV10", "program": "our DFT code", "energy_above_hull_meV_per_atom": 0, "magnetic_order": "none"}, "notes_on_the_results": {"notes": ["As the Fermi level rises through the gap, the defect's charge goes from +2 to 0, then −2. (+2/0) lies 0.86 eV above the valence-band top and 1.53 eV below the conduction-band bottom. It takes more than one electron at once (negative U), and there the charge +1 lies 0.59 eV higher. (0/−2) lies 1.74 eV above the valence-band top and 0.65 eV below the conduction-band bottom. It takes more than one electron at once (negative U), and there the charge −1 lies 0.27 eV higher.", "Counting from the valence-band top, the study from r²SCAN+rVV10's energies, in the same gap, has (+2/0) at 0.78 eV; (0/−2) at 1.66 eV.", "At a charge of −2, it has 4 La at 2.82 to 2.85 Å, 2 Se at 3.10 Å and 2 N at 3.24 Å. At a charge of 0, it has 2 Se at 2.48 to 2.66 Å and 2 La at 2.89 Å. At a charge of +2, it has 2 N at 1.89 to 1.92 Å, and one La atom has moved 0.7 Å away from it.", "Much of the conduction-band bottom lies on La, whose 4f levels r²SCAN+rVV10 misplaces, so the defect's levels are less sure than usual. Not every starting structure settled in the search for a distortion that traps a hole at a charge of −2, so a lower state at a charge of −1 may have been missed.", "Another form of this crystal is 2 meV per atom lower, so this one may be unstable to a distortion that this supercell can't hold."], "on_the_method": {"known_error": "This sort of defect wasn't checked systematically, but donors' levels deeper than 0.1 eV were 0.3 eV from measured ones on average, and anion vacancies' 0.5 eV."}}, "run_times": {"this_property": ["Our DFT code, r²SCAN single point (18 atoms, 24 k-points): 17 s on 4 vCPUs (AMD EPYC).", "Our DFT code, r²SCAN single point (18 atoms, 90 k-points): 15 s on 16 vCPUs (AMD EPYC).", "Our DFT code, r²SCAN single point with band energies, 3 runs (18 atoms, 24 k-points): from 12 s (bands at 63 k-points) to 19 s (bands at 66 k-points) on 16 vCPUs, summing to 46 s.", "Our DFT code, r²SCAN single point with band energies (18 atoms, 24 k-points, bands at 15 k-points): 21 s on 4 vCPUs (AMD EPYC).", "Our DFT code, HSE06 single point with band energies (18 atoms, 36 k-points, bands at 5 k-points): 4.5 min on 32 vCPUs (AMD EPYC).", "Our DFT code, r²SCAN single point with band energies (18 atoms, 50 k-points, bands at 4 k-points): 31 s on 4 vCPUs (AMD EPYC).", "Our DFT code, r²SCAN DFPT Γ-point phonons, permittivity and Born charges with their ground state (18 atoms, 32 k-points, further k-points of its own for the field's response): 83 s on 16 vCPUs (AMD EPYC).", "pydefect, finite-size charge corrections, 33 runs: 2 to 6 s each on 4 vCPUs, summing to 92 s.", "Its runs, timed or not, include those on the perfect crystal, and the semilocal search for the defect's structures."]}}